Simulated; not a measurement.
{"formula": "La(HSO4)3", "space_group": "P6_3", "property": "refractive index and optical absorption", "method": {"name": "r²SCAN by independent particles, moved to HSE06's gap, without excitons, local fields, phonons or spin–orbit coupling", "program": "dft", "known_error": "In our tests on 54 crystals with direct gaps over 1.2 eV, it missed the refractive index measured below the gap by 3% on average, while Abbe numbers were about a quarter too high, and absorption near the edge was often only half the measured."}, "notes": ["r²SCAN misplaces the f levels of La, so the transitions from or to them are unreliable.", "The onsets share the error of HSE06's gap. In our tests on 19 crystals other than halides to which it gave over 6 eV, HSE06 missed the measured gap, mostly an edge of absorption, by 0.65 eV on average, and was usually too narrow.", "The remaining notes are on the crystal's structure and ground state.", "The gap in r²SCAN is typically 20 to 30% too narrow, by our tests."], "caution": "Some of these results are doubtful; see the notes after them.", "values": {"refractive_index_at_long_wavelengths": 1.57, "electronic_permittivity": 2.45, "refractive_index_at_589_nm": 1.57, "refractive_index_at_589_nm_by_polarisation": {"across c": 1.57, "along c": 1.58}, "birefringence_at_long_wavelengths": 0.011, "birefringence_at_589_nm": 0.011, "abbe_number": 91, "onset_of_direct_absorption_at_1_per_μm_eV": 7.73, "onset_above_band_gap_eV": 0.07, "onset_of_direct_absorption_at_10_per_μm_eV": 7.96, "direct_absorption_at_589_nm_per_μm": 0, "efficiency_of_an_ideal_solar_cell_0.5_μm_thick_by_direct_absorption_percent": 0.0}, "structure": {"cell": {"a": 9.468, "c": 5.931}, "sites": [["La", "2b", "1/3", "2/3", 0.0015], ["H", "6c", 0.0803, 0.2447, 0.1306], ["S", "6c", 0.0946, 0.7002, 0.5061], ["O", "6c", 0.0081, 0.8049, 0.5192], ["O", "6c", 0.0294, 0.4708, 0.0039], ["O", "6c", 0.1861, 0.757, 0.2945], ["O", "6c", 0.2026, 0.7447, 0.6998]], "relaxed_in": "r²SCAN", "starting_structure": "a calculated one from the Materials Project"}, "ground_state": {"method": "r²SCAN", "program": "dft", "energy_above_hull_meV_per_atom": 0, "magnetic_order": "none"}, "notes_on_the_results": {"notes": ["Every transition is moved up by 2.48 eV, which makes the least direct gap 7.69 eV, as in HSE06. The band gap in HSE06 is 7.66 eV, and without phonons nothing is absorbed between the two.", "The transition across r²SCAN's least direct gap, at K, is weak: its Kane energy 2|p|²/m is 0.04 eV, as a mean over polarisations (0.03 across c and 0.07 along c). That is summed over the 8 transitions within about 0.03 eV of the lowest. The first transition at that point whose mean Kane energy is 1 eV or more lies 2.71 eV higher.", "The polarisations' onsets lie close together: their spread, from where one reaches 1 per μm to where all do, is 0.02 eV.", "Up to 15 eV, the mean ε₂, smoothed by 0.1 eV, has peaks of 0.53 at 8.1 eV, 0.35 at 9.1 eV, 1.7 at 11.1 eV and 3.4 at 13.0 eV.", "Spin–orbit coupling, which is left out, narrows the band gap by 0.07 eV, and may move the onsets by as much."]}, "run_times": {"this_property": ["HSE06 single point with band energies (38 atoms, 16 k-points, bands at 3 k-points): 70 s on 16 vCPUs (Intel Xeon).", "r²SCAN single point with independent-particle optics (38 atoms, 45 k-points, 232 bands, k·p interpolation between the k-points): 3.2 min on 4 vCPUs (Intel Xeon).", "r²SCAN single point with independent-particle optics (38 atoms, 45 k-points, 1 k-point for the optics, 91 empty bands): 84 s on 4 vCPUs (Intel Xeon).", "Together these used 37 vCPU-minutes."]}}